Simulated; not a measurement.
{"formula": "Sr3WN4", "space_group": "Pbca", "property": "relaxed structure and formation energy", "method": {"name": "r²SCAN", "program": "dft", "known_error": "On compounds other than oxides and halides in our tests, it missed measured formation enthalpies by 0.06 eV per atom and volumes by 1.6% on average. Its competing phases and elements may have used any of our builds. Put on one zero, their energies agreed within 0.13 meV per atom in nine of ten, but about one magnetic run in fifty ended in another state."}, "notes": ["A learned potential took the relaxation's first steps, and DFT finished it. No distortion of lower symmetry was looked for, except any that an order of spins or orbitals brings, so the crystal may be unstable against one.", "The values with spin–orbit coupling rest on a further run, with no atom moved. All the others leave it out.", "The hull is built from a list of measured and predicted phases of these elements, in the same method. Most of those were relaxed by a learned potential and then loosely by DFT, which in a few left the potential's cell as it was.", "In our tests the cohesive energies of 22 transition metals missed by 0.4 eV per atom on average, and a compound carries its elements' errors in proportion.", "A label such as Sr1 counts that element's sites, in the structure's order.", "The formation energy is relative to fcc Sr (ferromagnetic in r²SCAN, unlike the real metal; the moments lower that metal by about 8 meV per Sr atom), bcc W and N₂ molecules.", "The gap in r²SCAN is typically 20 to 30% too narrow, by our tests."], "values": {"formation_energy_eV_per_atom": -1.18, "energy_above_hull_meV_per_atom": 0, "cohesive_energy_eV_per_atom": 5.24, "band_gap_eV": 2.79, "gap_is_direct": false, "least_direct_gap_eV": 2.81, "density_g_per_cm3": 5.61, "volume_Å3_per_atom": 18.59, "magnetic_order": "none", "formation_energy_with_spin_orbit_eV_per_atom": -1.175, "band_gap_with_spin_orbit_eV": 2.79, "least_direct_gap_with_spin_orbit_eV": 2.81, "dimensions_of_bonding": 3, "is_polar": false, "nearest_neighbours_Å": {"W–N": 1.86, "Sr–N": 2.51}, "neighbours": {"Sr1": "6 N at 2.51 to 3.03 Å", "Sr2": "7 N (6 at 2.58 to 2.92 and 1 at 3.54 Å), 3 W (1 at 3.28, 1 at 3.32 and 1 at 3.55 Å) and 1 Sr at 3.49 Å [1 more N at 3.79 Å]", "Sr3": "7 N at 2.60 to 3.52 Å and 2 W at 3.29 and 3.50 Å [1 more N at 3.67 Å]", "W": "4 N (1 at 1.86, 2 at 1.87 and 1 at 1.88 Å) [WN₄ tetrahedron, angles 106 to 112°]", "N1": "1 W at 1.87 Å and 5 Sr at 2.56 to 3.15 Å", "N2": "1 W at 1.86 Å and 4 Sr at 2.51 to 2.92 Å", "N3": "1 W at 1.88 Å and 5 Sr (4 at 2.54 to 2.69 and 1 at 3.52 Å)", "N4": "1 W at 1.87 Å and 6 Sr (4 at 2.60 to 3.03 and 2 at 3.47 to 3.54 Å)"}, "lowest_mixture_of_other_formulas": [{"formula": "Sr5W2N7", "space_group": "P-1", "share_of_atoms": 0.875, "formation_energy_eV_per_atom": -1.16, "structure_is_by_analogy": true}, {"formula": "SrN", "space_group": "C2/m", "share_of_atoms": 0.125, "formation_energy_eV_per_atom": -0.679, "structure_is_from": "the Materials Project"}], "energy_above_that_mixture_meV_per_atom": -81}, "structure": {"cell": {"a": 9.749, "b": 11.584, "c": 10.536}, "sites": [["Sr", "8c", 0.0274, 0.1028, 0.1246], ["Sr", "8c", 0.1345, 0.6456, 0.0275], ["Sr", "8c", 0.1916, 0.1162, 0.7118], ["W", "8c", 0.19, 0.1122, 0.3992], ["N", "8c", 0.0575, 0.0073, 0.3415], ["N", "8c", 0.1106, 0.224, 0.5031], ["N", "8c", 0.1881, 0.5309, 0.5038], ["N", "8c", 0.2156, 0.6788, 0.2628]], "relaxed_in": "r²SCAN", "before_relaxation": {"source": "a guess, made by putting other elements into a known structure and scaling its cell", "space_group": "Pbca", "cell": {"a": 9.775, "b": 11.556, "c": 10.48}, "sites": [["Sr", "8c", 0.0279, 0.1037, 0.1249], ["Sr", "8c", 0.1333, 0.6452, 0.0276], ["Sr", "8c", 0.1931, 0.1155, 0.7149], ["W", "8c", 0.1913, 0.1116, 0.4005], ["N", "8c", 0.0615, 0.0033, 0.3359], ["N", "8c", 0.1097, 0.2197, 0.5004], ["N", "8c", 0.178, 0.5264, 0.5014], ["N", "8c", 0.2114, 0.682, 0.2557]]}}, "notes_on_the_results": {"notes": ["Through its 6 N, Sr1 shares faces with 3 Sr, edges with 4 Sr and 2 W, and corners with 8 Sr (Sr–N–Sr 99 to 162°) and 2 W. Through its 7 N, Sr2 shares faces with 3 Sr, edges with 5 Sr and 3 W, and corners with 9 Sr and 1 W. Through its 7 N, Sr3 shares faces with 4 Sr and 1 W, edges with 3 Sr and 1 W, and corners with 11 Sr and 2 W. Through its 4 N, W shares a face with 1 Sr, edges with 6 Sr, and corners with 5 Sr.", "Another structure of this formula, one built by analogy with a form of Sr₃MoN₄, in space group C2/c, lies 3 meV per atom below the crystal, which counts as a tie, and its volume is about 2% larger.", "No moments survive from a start with parallel spins.", "The band gap is indirect, from Γ to a point near k = (0, 0.28, 0). At their nearest, the two edges' k-points lie 0.15 Å⁻¹ apart. The least direct gap lies at a point near k = (0, 0.17, 0). Here k is in the reciprocal axes of the conventional cell."]}, "run_times": {"relaxation_and_ground_state": ["The learned potential PET-MAD, first guess at the structure, which DFT may not use (64 atoms): 14 s on 4 vCPUs (AMD EPYC).", "r²SCAN single point, 2 runs (64 atoms): 26 s (36 k-points) and 27 s (8 k-points, spin-polarised) on 16 vCPUs (Intel Xeon).", "r²SCAN single point (64 atoms, 8 k-points): 37 s on 4 vCPUs (Intel Xeon).", "r²SCAN relaxation (64 atoms, 8 k-points, 6 steps): 28 s on 16 vCPUs (Intel Xeon).", "r²SCAN single point with band energies, 2 runs (64 atoms, 8 k-points): 43 s (bands at 17 k-points) and 84 s (bands at 46 k-points) on 16 vCPUs (Intel Xeon).", "r²SCAN+SOC single point with band energies (64 atoms, 8 k-points, bands at 15 k-points): 86 s on 16 vCPUs (Intel Xeon).", "Together these used 82 vCPU-minutes."]}}